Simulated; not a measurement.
{"formula": "CaLaNi4Ge2", "space_group": "P-6m2", "property": "optical response and colour of a metal", "method": {"name": "r²SCAN", "program": "dft", "known_error": "In our tests on 21 metals, its reflectance near 633 nm missed the measured one by 4 percentage points in the median, but by 19 to 28 in copper, TiN and AuAl₂, and in an earlier test by 38 in VN."}, "notes": ["The spectrum is that of independent particles, without local fields or spin–orbit coupling. The free electrons' damping isn't calculated, but taken as 0.1 eV. The transitions between bands are smeared by 0.1 eV, and their lifetimes, which would smooth peaks and dips, are left out.", "A reflectance is a flat surface's at normal incidence, and the colour is that of its mirror reflection in daylight. They and ε are means over polarisations. The film is free-standing and has that mean ε, and the sunlight is AM1.5G. The sphere is far smaller than the wavelength, and a value for a range is a mean over photon energy.", "r²SCAN misplaces the f levels of La, so the transitions from or to them are unreliable.", "The lowest plasmon is taken as the first energy at which ε₁ rises through zero with an ε₂ under 2, or under 5 if that zero is sharp. The strongest peak of energy loss can lie far higher. Over 8 eV ε₁ often grazes zero, so the plasmon can be many eV wide, and another zero could have counted. Its energy hasn't been tested against measurement."], "structure": {"cell": {"a": 4.083, "c": 9.822}, "sites": [["Ca", "1a", 0, 0, 0], ["La", "1d", "1/3", "2/3", 0.5], ["Ni", "2g", 0, 0, 0.2899], ["Ni", "2h", "1/3", "2/3", 0.2076], ["Ge", "2i", "2/3", "1/3", 0.2445]], "relaxed_in": "r²SCAN", "starting_structure": "a calculated one from the Open Quantum Materials Database"}, "values": {"unscreened_plasma_energy_of_free_electrons_eV": 5.12, "least_unscreened_plasma_energy_over_polarisations_eV": 2.02, "polarisation_of_plasmon_and_onset": "across c", "lowest_plasmon_eV": 13.22, "interband_onset_eV": null, "reflectance_percent": {"450 nm": 43, "550 nm": 47, "633 nm": 48, "650 nm": 50}, "permittivity_at_633_nm": {"ε1": -1.6, "ε2": 10}, "interband_ε2": {"0.5 eV": 32, "0.75 eV": 27, "1 eV": 20, "1.25 eV": 16, "1.5 eV": 13, "2 eV": 10, "3 eV": 8.4, "5 eV": 6.4}, "plasmonic_quality_−ε1/ε2_at_633_nm": 0.15, "colour_CIELAB": {"L*": 74, "a*": 0, "b*": 4, "C*": 4}, "sunlight_absorbed_by_an_opaque_piece_percent": 42, "daylight_through_a_10_nm_film_percent": 38, "width_of_hyperbolic_range_eV": 0.22, "absorption_of_a_small_sphere_in_water_um2_per_um3": {"400 to 700 nm": 25, "700 to 1350 nm": 6.8}, "mean_interband_ε2_from_800_to_2500_nm": 21}, "ground_state": {"method": "r²SCAN", "program": "dft", "energy_above_hull_meV_per_atom": 25, "magnetic_order": "none"}, "notes_on_the_results": {"notes": ["The free electrons' plasma energy is 5.12 eV (6.1 across c and 2.0 along c). The plasmon is given for light polarised across c, where the crystal conducts best. That polarisation's ε₁ first rises through zero at 3.62 eV, but with an ε₂ of 5.8 that is too damped to count as a plasmon. The lowest zero that is sharp, or has little loss, is the plasmon at 13.22 eV.", "Up to 8 eV, the mean ε₂ of the transitions between bands has local peaks of 7.8 at 4.2 eV and 6.0 at 7.5 eV. For light polarised across c, the ε₂ of the transitions between bands is already over 1 at 0.3 eV, the lowest energy that is looked at, so no onset is given. A clear window, in which it stays under 1 just above the plasmon, is looked for only where the plasmon lies under 5 eV.", "At 633 nm, by axis, ε is −3.4 + 9.5i across c and 2.0 + 12i along c. Depending on the polarisation, it reflects 50% across c and 43% along c, a contrast of 7 points.", "Between 0.5 and 5 eV, a small sphere of it in water absorbs with its most prominent peak at 3.52 eV, where its cross-section for each volume is 46 μm² per μm³ and ε is −0.97 + 6.1i for the polarisation that absorbs most. By 5 eV that cross-section has risen further, to 61. The sphere's plasmon needs ε₁ near −3.5 and a small ε₂.", "From 0.69 eV to 0.91 eV the crystal is hyperbolic: ε₁ is negative for one polarisation and positive for another, and in both larger in size than ε₂. The loss matters least at 0.80 eV, where ε is −63 + 33i across c and 24 + 18i along c. Its lower end is set by the positive ε₁, and just beyond it ε is 17 + 17i along c. Its upper end is set by the positive ε₁, and just beyond it ε is 28 + 28i along c."]}, "run_times": {"this_property": ["r²SCAN single point with independent-particle optics (8 atoms, 605 k-points, 142 bands, k·p interpolation between the k-points): 1.9 min on 4 vCPUs (AMD EPYC)."]}}